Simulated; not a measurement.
{"formula": "MnZr(BO3)2", "space_group": "R-3", "property": "magnetic ordering temperature, exchange couplings and magnons", "method": {"name": "r²SCAN+U (U = 1.7 eV on Mn) fit to collinear orders' energies, with a classical Monte Carlo", "program": "The DFT code and UppASD 6.0.2", "known_error": "On oxides and fluorides with a U it was mostly too low, and came within a quarter of the measured ordering temperature for 7 of 9 in our first test but only 1 of 11 in a second, where it gave 0.1 to 2 times the measured one, and it was far too high for a ferromagnetic iodide."}, "notes": ["The couplings are from the energies of collinear orders, with the relaxed crystal held. 18 runs were made, in cells of up to 40 atoms. The k-meshes have 24 to 49 points.", "The magnons are from linear spin-wave theory without anisotropy.", "The Curie–Weiss temperature is much rougher than an ordering temperature, and can have the wrong sign where couplings compete.", "A coupling's neighbours are the number of such pairs that an atom of its first site has, on average.", "With the same couplings, quantum spins S would have mean-field and Curie–Weiss temperatures (S + 1)/S times as large as these classical ones.", "With a U the couplings and magnons may still be too strong. Classical spins order too low, which can hide that in the temperature.", "The remaining notes are on the crystal's structure and ground state.", "In our tests on oxides of divalent Mn or Ni, the gap in r²SCAN with a U was mostly too narrow, by up to 1.8 eV.", "r²SCAN+U can choose the wrong magnetic order, or give one to a crystal that really has none."], "caution": "Some of these results are doubtful; see the notes after them.", "values": {"neel_temperature_K": 1.4, "mean_field_temperature_K": 2.0, "curie_weiss_temperature_K": -4.0, "model_keeps_the_order": true, "magnon_bandwidth_meV": 0.28, "fastest_magnon_speed_km_per_s": 0.19, "slowest_magnon_speed_km_per_s": 0.1, "mean_spins_with_what_they_induce_μB": {"Mn": 5.0}, "chief_couplings": [{"pair": "Mn–Mn", "distance_Å": 4.83, "neighbours": 6, "spins": "67% opposed", "J_meV": -0.07}, {"pair": "Mn–Mn", "distance_Å": 5.86, "neighbours": 6, "spins": "33% opposed", "J_meV": -0.01}, {"pair": "Mn–Mn", "distance_Å": 7.6, "neighbours": 6, "spins": "opposed", "J_meV": -0.07}, {"pair": "Mn–Mn", "distance_Å": 8.36, "neighbours": 6, "spins": "67% opposed", "J_meV": 0.0}, {"pair": "Mn–Mn", "distance_Å": 9.0, "neighbours": 6, "spins": "33% opposed", "J_meV": -0.02}]}, "structure": {"cell": {"a": 4.829, "c": 15.471}, "sites": [["Mn", "3a", 0, 0, 0], ["Zr", "3b", 0, 0, 0.5], ["B", "6c", 0, 0, 0.2487], ["O", "18f", 0.0137, 0.2917, 0.2478]], "relaxed_in": "r²SCAN+U (U = 1.7 eV on Mn)", "starting_structure": "a calculated one from the Open Quantum Materials Database"}, "ground_state": {"method": "r²SCAN+U", "program": "dft", "energy_above_hull_meV_per_atom": 9, "magnetic_order": "antiferromagnetic"}, "notes_on_the_results": {"notes": ["They are fitted to E = −Σ J e·e over pairs of unit vectors, so a positive J favours parallel spins. There are 6 couplings, out to 9.0 Å, which take in those of longer bonds. Of the couplings, 1 is too small to tell from none, and taken as none. The fit misses the energies by 0.00 meV per spin, where those energies span 0.77 meV per spin.", "All of one atom's couplings add up to: Mn +0.52 meV. In such a sum each counts as positive where it favours this order. In the model, parallel spins lie 0.77 meV per spin above this order, with the structure held.", "In the model this order is stable against every small turn, so no spiral, canting or other order lies lower.", "Couplings that oppose this order cancel 33% of those that favour it. The Monte Carlo's figure is sensitive to errors in that share."]}, "run_times": {"this_property": ["r²SCAN+U single point, 16 runs (spin-polarised): from 8 s (20 atoms, 40 k-points) to 21 s (40 atoms, 24 k-points) on 16 vCPUs, summing to 4.0 min.", "r²SCAN+U single point, 2 runs (20 atoms, 49 k-points, spin-polarised): 10 s each on 4 vCPUs (AMD EPYC).", "UppASD, classical Heisenberg Monte Carlo temperature scan with the model's ground state and spin waves (2 spins and 30 couplings per cell, supercells of some thousands of spins): 37 s on 16 vCPUs (AMD EPYC).", "Together these used 74 vCPU-minutes."]}}